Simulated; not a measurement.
{"formula": "ScInS3", "space_group": "Cmc2_1", "property": "spontaneous polarisation and its reversal", "method": {"name": "r²SCAN+rVV10, by the Berry phase along a path from a relaxed non-polar structure, at 0 K", "program": "The DFT code, with our own scripts for that structure, the path, the branch and the barrier", "known_error": "The error of these figures isn't known, since our tests against measurement counted no such run."}, "notes": ["Of five far references that were found, DFT was given only the two that a learned potential, PET-OMat, chose after relaxing each itself. No value here is the potential's.", "References were sought only in the crystal's primitive cell. An antipolar order that needs a larger cell wasn't tried, and could lie far lower, even below the crystal.", "The search can miss a real ferroelectric, as in our tests it did NaNO₂, which reverses by turning its groups.", "The remaining notes are on the crystal's structure and ground state.", "The gap in r²SCAN+rVV10 is typically 20 to 30% too narrow, by our tests."], "caution": "Some of these results are doubtful; see the notes after them.", "structure": {"cell": {"a": 3.87, "b": 19.009, "c": 6.332}, "sites": [["Sc", "4a", 0, 0.1698, 0], ["In", "4a", 0, 0.3897, 0.0615], ["S", "4a", 0, 0.0602, 0.7466], ["S", "4a", 0, 0.2738, 0.2669], ["S", "4a", 0, 0.3924, 0.682]], "relaxed_in": "r²SCAN+rVV10", "starting_structure": "a calculated one from the Alexandria database"}, "values": {"spontaneous_polarisation_μC_per_cm2": null, "switching_barrier_upper_bound_meV_per_atom": null, "polar_well_depth_upper_bound_meV_per_atom": null, "ideal_switching_field_upper_bound_MV_per_cm": null}, "ground_state": {"method": "r²SCAN+rVV10", "program": "dft", "energy_above_hull_meV_per_atom": 52, "magnetic_order": "none"}, "notes_on_the_results": {"notes": ["This run failed a check, so its figures are only in these notes, as calculated, and aren't given as values. The route that was found is so long and so high that it says little of the crystal's own polarisation.", "The polarisation came out as 30.8 μC/cm², along +c. The polarisation is the change from the reference, a non-polar structure halfway to the reversed crystal, on the one branch that the Berry phase follows over 11 points of a path from there to the crystal, which are interpolated and not relaxed. It is the charge that this route carries, and one that moves other atoms, or turns whole molecules, can give another size or the opposite sign.", "Relaxed with its symmetry held, the reference has space group C2/c, and came out 266 meV per atom above the crystal.", "With its own axes and origin, it has a = 3.636 Å, b = 19.199 Å, c = 6.802 Å and beta = 101.36°, with Sc at 4e (0, 0.1029, 0.25), In at 4e (0, 0.898, 0.25), S at 4a (0, 0, 0) and S at 8f (0.0702, 0.3398, 0.9827).", "From the reference to the crystal, the crystal's sites move along the polarisation by Sc +0.11, In +0.50, S1 −0.02, S2 +0.22 and S3 −0.21 Å, measured from the mean of the S atoms. The largest shift in any direction is 1.31 Å, of In.", "Barrier to reversal: at most 281 meV per atom, at 66% of the way from the crystal to the reference. The points between the two are interpolated and not relaxed, so the hump may be far smaller or absent on a better path, and another route could be easier. Without the hump, the barrier would be the reference's own height.", "Ideal switching field: at most 170 MV/cm, from the path's steepest slope of the energy against the polarisation, with the whole crystal turning over at once. Real crystals switch at far lower fields, by moving the walls between domains, if they don't break down first.", "The path has a gap at every point that was calculated, and the reference's is 0.81 eV.", "Another reference, in space group C2/c, lies 213 meV per atom above the crystal, so the polar well is at most that deep. It gives no polarisation, since it has no gap, or one under 0.15 eV, in r²SCAN+rVV10 (whose gaps are usually too narrow).", "The search found only far references, which take a large shear, or a shift of over 1.2 Å for some atom or 0.56 Å as a root mean square. A real crystal may well not switch by so long a route."]}, "run_times": {"this_property": ["The learned potential PET-OMat, screening of polarisation-switching paths (10 atoms, 5 paths): 15 s on 4 vCPUs (Intel Xeon).", "r²SCAN+rVV10 relaxation, 2 runs (10 atoms, 36 k-points, 14 steps): 31 to 33 s each on 4 vCPUs (AMD EPYC).", "r²SCAN+rVV10 relaxation, 3 runs (10 atoms): from 10 s (160 k-points, 2 steps) to 15 s (216 k-points, 7 steps) on 16 vCPUs (AMD EPYC), summing to 36 s.", "r²SCAN+rVV10 single point (10 atoms, 480 k-points): 7 s on 16 vCPUs (AMD EPYC).", "r²SCAN+rVV10 single point with band energies (10 atoms, 135 k-points, bands at 196 k-points): 19 s on 16 vCPUs (AMD EPYC).", "r²SCAN+rVV10 single point with band energies (10 atoms, 135 k-points, bands at 11 k-points): 15 s on 4 vCPUs (AMD EPYC).", "r²SCAN+rVV10 single point with Berry-phase polarisation, 11 runs (10 atoms, 405 k-points): 36 to 51 s each on 16 vCPUs (AMD EPYC), summing to 8.3 min.", "Together these used 2.6 vCPU-hours."]}}